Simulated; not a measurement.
{"formula": "La3MgO", "space_group": "Imm2", "property": "relaxed structure and formation energy", "method": {"name": "r²SCAN+rVV10", "program": "dft"}, "notes": ["A learned potential took the relaxation's first steps, and DFT finished it. No distortion of lower symmetry was looked for, except any that an order of spins or orbitals brings, so the crystal may be unstable against one.", "The hull is built from a list of measured and predicted phases of these elements, in the same method. Most of those were relaxed by a learned potential and then loosely by DFT, which in a few left the potential's cell as it was.", "The states at the Fermi level are averaged over about 0.1 eV.", "A label such as La1 counts that element's sites, in the structure's order.", "The formation energy is relative to double hcp La, hcp Mg and O₂ molecules."], "values": {"formation_energy_eV_per_atom": -1.228, "energy_above_hull_meV_per_atom": 105, "cohesive_energy_eV_per_atom": 4.7, "band_gap_eV": 0.0, "states_at_fermi_level_per_eV_per_atom": 0.96, "unenhanced_sommerfeld_coefficient_mJ_per_K2_per_mol_of_atoms": 2.27, "density_g_per_cm3": 5.28, "volume_Å3_per_atom": 28.74, "magnetic_order": "none", "dimensions_of_bonding": 3, "is_polar": true, "nearest_neighbours_Å": {"La–O": 2.34, "La–Mg": 3.36}, "neighbours": {"La1": "2 O at 2.76 Å (170° apart), 2 Mg at 3.36 Å and 6 La (4 at 3.56 and 2 at 3.76 Å)", "La2": "2 O at 2.35 Å (130° apart), 2 Mg at 3.49 Å and 8 La (4 at 3.56, 2 at 3.92 and 2 at 3.95 Å)", "La3": "1 O at 2.34 Å, 4 Mg at 3.48 Å and 6 La (2 at 3.76, 2 at 3.92 and 2 at 3.95 Å)", "Mg": "8 La (2 at 3.36, 4 at 3.48 and 2 at 3.49 Å)", "O": "5 La (1 at 2.34, 2 at 2.35 and 2 at 2.76 Å) [distorted OLa₅ trigonal bipyramid]"}, "lowest_mixture_of_other_formulas": [{"formula": "La4Mg", "space_group": "I4/mmm", "share_of_atoms": 0.429, "formation_energy_eV_per_atom": -0.056, "structure_is_from": "the Materials Project"}, {"formula": "LaO", "space_group": "Fm-3m", "share_of_atoms": 0.4, "formation_energy_eV_per_atom": -3.13, "structure_is_from": "the Materials Project"}, {"formula": "LaMg2", "space_group": "Fd-3m", "share_of_atoms": 0.171, "formation_energy_eV_per_atom": -0.142, "structure_is_from": "the Materials Project"}], "energy_above_that_mixture_meV_per_atom": 73}, "structure": {"cell": {"a": 4.266, "b": 5.499, "c": 12.25}, "sites": [["La", "2a", 0, 0, 0], ["La", "2a", 0, 0, 0.4379], ["La", "2b", 0, 0.5, 0.2097], ["Mg", "2b", 0, 0.5, 0.7119], ["O", "2b", 0, 0.5, 0.019]], "relaxed_in": "r²SCAN+rVV10", "before_relaxation": {"source": "a calculated one from the Alexandria database", "space_group": "Imm2", "cell": {"a": 4.257, "b": 5.58, "c": 12.27}, "sites": [["La", "2a", 0, 0, 0], ["La", "2a", 0, 0, 0.439], ["La", "2b", 0, 0.5, 0.2113], ["Mg", "2b", 0, 0.5, 0.7129], ["O", "2b", 0, 0.5, 0.0205]]}}, "notes_on_the_results": {"notes": ["The crystal lies 105 meV per atom above another structure of this formula, one from Alexandria in space group Pm-3m. That structure has a formation energy of −1.332 eV per atom and 26.5 Å³ per atom, and is listed with 5 atoms in its primitive cell. On its own mesh of k-points, that structure's gap is zero in r²SCAN+rVV10.", "No lower state came from starting with parallel or opposed spins. The first, coarse run had moments, which died in the relaxation."], "on_the_method": {"known_error": "On compounds with a large volume per atom in our tests, it missed measured formation enthalpies by 0.06 eV per atom and volumes by 1.7% on average. Its competing phases and elements may have used any of our builds. Put on one zero, their energies agreed within 0.13 meV per atom in nine of ten, but about one magnetic run in fifty ended in another state."}}, "run_times": {"relaxation_and_ground_state": ["The learned potential PET-MAD, first guess at the structure, which DFT may not use (5 atoms): 9 s on 4 vCPUs (Intel Xeon).", "r²SCAN+rVV10 single point, 7 runs (5 atoms): from 8 s (240 k-points, light settings) to 26 s (240 k-points, spin-polarised, light settings) on 4 vCPUs (AMD EPYC), summing to 2.1 min.", "r²SCAN+rVV10 single point, 4 runs (10 atoms, spin-polarised, light settings): from 10 s (128 k-points) to 16 s (120 k-points) on 16 vCPUs (AMD EPYC), summing to 51 s.", "r²SCAN+rVV10 relaxation, 2 runs (5 atoms, 243 k-points, spin-polarised, 6 steps): 20 to 23 s each on 16 vCPUs (AMD EPYC).", "r²SCAN+rVV10 single point with band energies (5 atoms, 320 k-points, bands at 249 k-points): 12 s on 16 vCPUs (AMD EPYC).", "Together these used 37 vCPU-minutes."]}}